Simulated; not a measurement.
{"formula": "BaNi(SeO4)2", "space_group": "R-3", "property": "refractive index and optical absorption", "method": {"name": "r²SCAN+U by independent particles, moved to HSE06's gap, without excitons, local fields, phonons or spin–orbit coupling", "program": "dft", "known_error": "We have no test on magnets, and in our tests on 54 other crystals with direct gaps over 1.2 eV, it missed the refractive index measured below the gap by 3% on average."}, "notes": ["In a magnet one shift for all transitions is crude, and those within an ion's own shell, which colour many such crystals, are missing.", "The onsets share the error of HSE06's gap. In our tests on 44 magnetic insulators of 3d metals, HSE06 missed the measured gap, mostly an edge of absorption, by 0.7 eV on average, and was usually too wide.", "The remaining notes are on the crystal's structure and ground state.", "In our tests on oxides of divalent Mn or Ni, the gap in r²SCAN with a U was mostly too narrow, by up to 1.8 eV.", "r²SCAN+U can choose the wrong magnetic order, or give one to a crystal that really has none."], "caution": "The crystal's structure or ground state is in some doubt; see the notes after the results.", "structure": {"cell": {"a": 5.002, "c": 22.605}, "sites": [["Ba", "3a", 0, 0, 0], ["Ni", "3b", 0, 0, 0.5], ["Se", "6c", 0, 0, 0.2403], ["O", "6c", 0, 0, 0.3135], ["O", "18f", 0.0096, 0.3551, 0.8875]], "relaxed_in": "r²SCAN+U (U = 2.4 eV on Ni)", "starting_structure": "a calculated one from the Alexandria database"}, "values": {"refractive_index_at_long_wavelengths": 1.81, "electronic_permittivity": 3.26, "refractive_index_at_589_nm": 1.83, "refractive_index_at_589_nm_by_polarisation": {"across c": 1.85, "along c": 1.79}, "birefringence_at_long_wavelengths": 0.057, "birefringence_at_589_nm": 0.061, "abbe_number": 48, "onset_of_direct_absorption_at_1_per_μm_eV": 5.85, "onset_above_band_gap_eV": 0.71, "onset_of_direct_absorption_at_10_per_μm_eV": 6.32, "direct_absorption_at_589_nm_per_μm": 0, "efficiency_of_an_ideal_solar_cell_0.5_μm_thick_by_direct_absorption_percent": 0.0}, "ground_state": {"method": "r²SCAN+U", "program": "dft", "energy_above_hull_meV_per_atom": 21, "magnetic_order": "ferromagnetic", "kind_of_order_is_decided_in_this_method": false}, "notes_on_the_results": {"notes": ["Every transition is moved up by 1.19 eV, which makes the least direct gap 5.44 eV, as in HSE06. The band gap in HSE06 is 5.15 eV, and without phonons nothing is absorbed between the two.", "The transition across r²SCAN+U's least direct gap, at Γ, is forbidden or nearly so: its Kane energy 2|p|²/m is under 0.01 eV. The first transition at that point whose mean Kane energy is 1 eV or more lies 0.64 eV higher.", "Direct absorption that is under 1 per μm, but can still matter in a thick piece, begins at the least direct gap of 5.44 eV.", "The polarisations' onsets lie close together: their spread, from where one reaches 1 per μm to where all do, is 0.05 eV.", "Up to 12 eV, the mean ε₂, smoothed, has peaks of 2.8 at 7.5 eV and 3.3 at 9.6 eV.", "The remaining notes are on the crystal's structure and ground state.", "The magnetic order is undecided, since the lowest states are too close to rank with confidence.", "The gap depends on the order: in r²SCAN+U and on the same k-points, another state, with opposed spins and no net moment, has a gap that is 0.06 eV wider."]}, "run_times": {"this_property": ["HSE06 single point with band energies (12 atoms, 32 k-points, bands at 2 k-points, spin-polarised): 38 s on 16 vCPUs (Intel Xeon).", "r²SCAN+U single point with independent-particle optics, 2 runs (12 atoms, 256 k-points, spin-polarised): 22 s (1 k-point for the optics, 32 empty bands) and 5.4 min (46 empty bands) on 16 vCPUs (AMD EPYC).", "Together these used 1.7 vCPU-hours."]}}